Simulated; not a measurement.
{"formula": "Ba8ZrTi7O24", "space_group": "I4mm", "property": "surface energy and band edges", "of": {"face": "(1 0 3)", "terminations": ["half a plane of Ba, with ZrTiO4 at 0.53 Å beneath it as cut", "half a plane of Ba, with 2 O at 0.11 Å and Ti2O4 at 0.61 Å beneath it as cut"]}, "method": {"name": "r²SCAN on a slab", "program": "dft"}, "notes": ["Those differ slightly, which adds to the error of any difference between the runs, and can by itself fail a check.", "The cut leaves half of one plane on each side, and a face that ends in a whole plane can have very different values.", "The slab's two sides differ, so its energy and stress are their means, and any pair of numbers is in the order of the terminations.", "The slab is bare and stoichiometric. A learned potential (PET-OMat) chose its cut.", "The remaining notes are on the crystal's structure and ground state.", "The gap in r²SCAN is typically 20 to 30% too narrow, by our tests."], "caution": "Some of these results are doubtful; see the notes after them.", "values": {"mean_surface_energy_J_per_m2": null, "ionisation_energy_eV": null, "electron_affinity_eV": null}, "structure": {"cell": {"a": 8.01, "c": 16.438}, "sites": [["Ba", "8c", 0.2455, 0.2455, 0], ["Ba", "8c", 0.2481, 0.2481, 0.2528], ["Zr", "2a", 0, 0, 0.6266], ["Ti", "2a", 0, 0, 0.1312], ["Ti", "2a", 0, 0, 0.3795], ["Ti", "2a", 0, 0, 0.8773], ["Ti", "4b", 0, 0.5, 0.1321], ["Ti", "4b", 0, 0.5, 0.381], ["O", "2a", 0, 0, 0.2433], ["O", "2a", 0, 0, 0.4918], ["O", "2a", 0, 0, 0.7503], ["O", "2a", 0, 0, 0.9914], ["O", "4b", 0, 0.5, 0.2431], ["O", "4b", 0, 0.5, 0.4911], ["O", "8d", 0.2487, 0, 0.1222], ["O", "8d", 0.2489, 0, 0.3712], ["O", "8d", 0.2512, 0, 0.8719], ["O", "8d", 0.2592, 0, 0.6199]], "relaxed_in": "r²SCAN", "starting_structure": "an ordered model of a disordered alloy, made by putting other elements into a structure from the Materials Project or the Crystallography Open Database and relaxing it with the learned potential PET-OMat", "slab": {"atoms": 200, "thickness_A": 22.6, "surface_cell": {"a": 8.01, "b": 15.1, "gamma": 105.4}}}, "ground_state": {"method": "r²SCAN", "program": "dft", "energy_above_hull_meV_per_atom": 5, "magnetic_order": "none"}, "notes_on_the_results": {"notes": ["As cut, the slab has an electric field inside, from a polar cut or from charge that passes between its sides, and it wasn't relaxed. Another termination of this face needn't have one. Such a field tilts a slab's levels, and makes its energy depend on its thickness. So its figures are unreliable, and none is given as a value.", "The cut breaks 27.4 Ba–O (2.78 to 2.97 Å), 6.9 Ti–O (1.81 to 2.32 Å) and 1.7 Zr–O (2.08 to 2.22 Å) bonds per nm², for the two new faces together."], "on_the_method": {"known_error": "None applies, since it gives no value."}}, "run_times": {"this_property": ["The learned potential PET-OMat, first guess at the structure, which DFT may not use (40 atoms): 14 s on 4 vCPUs (AMD EPYC).", "The learned potential PET-OMat, screening and relaxations of candidate slabs, 6 runs: from 76 s (at most 128 atoms, 1 face) to 8.7 min (at most 200 atoms, 5 faces) on 16 vCPUs, summing to 23 min.", "r²SCAN single point, 20 runs: from 22 s (120 atoms, 2 k-points, cell with vacuum) to 7.6 min (200 atoms, 9 k-points, cell with vacuum) on 16 vCPUs (AMD EPYC), summing to 62 min.", "r²SCAN single point, 6 runs (40 atoms): from 24 s (3×3×3 k-mesh) to 76 s (54 k-points) on 4 vCPUs (AMD EPYC), summing to 4.6 min.", "r²SCAN single point, 2 runs (200 atoms, 28 k-points, cell with vacuum): 14 to 16 min each on 32 vCPUs (AMD EPYC).", "r²SCAN relaxation in a fixed cell, 4 runs (cell with vacuum): from 39 s (80 atoms, 4 k-points, 6 steps) to 2.5 min (200 atoms, 2 k-points, 8 steps) on 16 vCPUs, summing to 6.7 min.", "r²SCAN single point with band energies, 2 runs (cell with vacuum): 2.7 min (120 atoms, 9 k-points, bands at 10 k-points) and 8.9 min (200 atoms, 6 k-points, bands at 14 k-points) on 16 vCPUs (AMD EPYC).", "r²SCAN single point with band energies (40 atoms, 16 k-points, bands at 1 k-point): 33 s on 4 vCPUs (Intel Xeon).", "HSE06 single point (40 atoms, 16 k-points): 31 s on 16 vCPUs (AMD EPYC).", "HSE06 single point (120 atoms, 2 k-points, cell with vacuum): 54 min on 32 vCPUs (Intel Xeon).", "HSE06 single point (80 atoms, 4 k-points, cell with vacuum): 63 min on 16 vCPUs (AMD EPYC).", "r²SCAN single point, 4 runs (120 atoms, cell with vacuum): from 3.1 min (9 k-points) to 12 min (49 k-points) on 16 vCPUs, summing to 31 min.", "Together these used 98 vCPU-hours.", "These runs were for 9 cuts of its faces together."]}}